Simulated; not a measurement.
{"formula": "TlCuFeSe2", "space_group": "I-4m2", "property": "effective masses", "method": {"name": "r²SCAN without spin–orbit coupling or phonons, as the bare bands' conductivity masses, averaged over each edge's carriers at 300 K", "program": "The DFT code and BoltzTraP2 26.3.1", "known_error": "We have no test on magnets, whose masses depend strongly on the functional."}, "notes": ["A carrier's mass is the harmonic mean over directions.", "The distance to the next band is the least at one k-point, among the states within 0.1 eV of the edge.", "The masses are averaged over magnetic domains.", "The moments are held in their order, which a real crystal may have lost at 300 K. Another order, even of nearly the same energy, can halve or double a heavy mass.", "The remaining notes are on the crystal's structure and ground state.", "The ground state's two gaps alone don't show whether spin–orbit coupling has inverted the bands.", "r²SCAN's large moments can open a gap in a chalcogenide or pnictide of Fe, Co or Ni that is really a metal, as FeSe is, though a real gap may also be over twice as wide.", "r²SCAN can choose the wrong magnetic order, or give one to a crystal that really has none."], "caution": "Some of these results are doubtful; see the notes after them.", "values": {"electron_mass_mₑ": 1.7, "electron_masses_by_direction_mₑ": {"in the ab plane": 1.4, "along c": 2.9}, "electron_density_of_states_mass_mₑ": 2.6, "effective_density_of_conduction_states_at_300_K_per_cm3": 1.1e+20, "distance_to_the_next_conduction_band_of_its_spin_eV": 0.28, "hole_mass_mₑ": 1.7, "hole_masses_by_direction_mₑ": {"in the ab plane": 1.3, "along c": 4.0}, "hole_density_of_states_mass_mₑ": 1.8, "effective_density_of_valence_states_at_300_K_per_cm3": 6.1e+19, "distance_to_the_next_valence_band_of_its_spin_eV": 1.08}, "structure": {"cell": {"a": 3.969, "c": 14.096}, "sites": [["Tl", "2a", 0, 0, 0], ["Cu", "2c", 0, 0.5, 0.25], ["Fe", "2d", 0, 0.5, 0.75], ["Se", "4e", 0, 0, 0.3552]], "relaxed_in": "r²SCAN", "starting_structure": "a calculated one from the Materials Project"}, "ground_state": {"method": "r²SCAN", "program": "dft", "energy_above_hull_meV_per_atom": 45, "magnetic_order": "antiferromagnetic", "kind_of_order_is_decided_in_this_method": false}, "notes_on_the_results": {"notes": ["Spin–orbit coupling, which is left out, takes much of r²SCAN's gap, so the real masses may be far from these, and even several times lighter.", "The gap of these bands, 0.22 eV, is well under HSE06's, 1.33, but HSE06 can overstate the gaps of such compounds, so either may be the nearer.", "The real crystal may be a metal, without these band edges.", "The magnetic cell is twice as large as the crystal's primitive cell. That folds the bands, so the next band can be the same one, brought from another wavevector.", "The remaining notes are on the crystal's structure and ground state.", "The magnetic order is undecided, since the states that were compared may fill their orbitals differently.", "In its magnetic order, a distortion strains the crystal by up to 1.6%, which is averaged out in the structure that is given."]}, "run_times": {"this_property": ["r²SCAN single point with band energies, 6 runs (10 atoms, 200 k-points, spin-polarised): from 7 s (bands at 9 k-points) to 1.9 min (bands at 320 k-points) on 16 vCPUs, summing to 5.3 min.", "r²SCAN single point with band energies (10 atoms, 200 k-points, bands at 1 k-point, spin-polarised): 60 s on 4 vCPUs (Intel Xeon).", "BoltzTraP2, band interpolation and Boltzmann transport (10 atoms, 8 bands, 564 irreducible k-points): 16 s on 4 vCPUs (AMD EPYC).", "Together these used 90 vCPU-minutes."]}}